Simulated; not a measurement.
{"formula": "Hf", "space_group": "P6_3/mmc", "property": "dilute substitutional solute", "of": {"solute": "Se"}, "method": {"name": "r²SCAN supercell, relaxed in a fixed cell and corrected for its strain", "program": "dft", "known_error": "In pure non-magnetic metals, plain r²SCAN missed 22 measured heats of solution by 0.13 eV on average and up to 0.5, 32 changes of volume by 0.6 Å³ and up to 3.8, with transition metals' the worst, and 18 bindings with a vacancy by 0.07 eV and up to 0.2, and all three heats at saturation were 0.3 to 0.7 eV too high."}, "notes": ["One atom of Se took the place of one of Hf in a supercell of 48 atoms that repeats every 10.1 Å, and the atoms were relaxed in the fixed cell.", "No site between the atoms was calculated. Each relaxation kept its starting symmetry, so a lower form with less would have been missed. Zero-point motion and the entropy of vibrations are left out.", "The values leave out spin–orbit coupling."], "caution": "The crystal's structure or ground state is in some doubt; see the notes after the results.", "structure": {"cell": {"a": 3.198, "c": 5.047}, "sites": [["Hf", "2c", "1/3", "2/3", 0.25]], "relaxed_in": "r²SCAN", "starting_structure": "a measured one from the Crystallography Open Database"}, "values": {"replaces": "Hf", "heat_of_solution_from_its_element_eV": -0.35, "heat_of_solution_at_saturation_eV": 2.45, "change_of_volume_Å3_per_solute_atom": -7.4}, "ground_state": {"method": "r²SCAN", "program": "dft", "energy_above_hull_meV_per_atom": 0, "magnetic_order": "none"}, "notes_on_the_results": {"notes": ["Its heat of solution is −0.35 eV, counted from trigonal Se (space group P3_121), so dissolving it gives off heat. At saturation the heat is 2.45 eV, with a chemical potential, counted from the element at 0 K, of −2.80 eV for Se, in equilibrium with solid Hf₂Se from the Materials Project. The higher that is, the less dissolves.", "Relaxing moves the nearest atoms: 12 Hf by 0.02 Å inwards on average. By the cell's stress and the host's bulk modulus, each atom of Se would shrink the crystal by 7.4 Å³, or 33% of a mean atom's volume. For the fixed cell's strain, 0.01 eV has been taken off its energy there. No moment was put on the solute.", "The remaining notes are on the crystal's structure and ground state.", "Learned potentials relaxed some other structures of this formula and put them higher, and DFT didn't calculate them, so one may still be lower."]}, "run_times": {"this_property": ["Choice of a supercell: 3 s on 16 vCPUs (Intel Xeon).", "r²SCAN single point, 3 runs (2 atoms, 3,888 k-points): 6 to 7 s each on 4 vCPUs (AMD EPYC), summing to 20 s.", "r²SCAN single point (48 atoms, 162 k-points): 3.0 min on 16 vCPUs (AMD EPYC).", "r²SCAN relaxation in a fixed cell, 2 runs (48 atoms, 3×3×3 k-mesh): 91 s (4 steps) and 94 s (5 steps) on 16 vCPUs (AMD EPYC).", "Together these used 1.7 vCPU-hours.", "Its runs, timed or not, include those on the perfect crystal, but not any shared ones behind its elements' energies and its competing phases."]}}